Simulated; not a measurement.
{"formula": "Y6CN2S2", "space_group": "C2/m", "property": "electric field gradients and quadrupole couplings", "method": {"name": "r²SCAN", "program": "dft", "known_error": "In our tests on 74 crystals, 83 quadrupole couplings of various elements lay typically 10% from the measured ones, and within 25% four times in five, though small ones can be far off."}, "notes": ["The gradients are for atoms at rest. Vzz is the tensor's principal value of largest size. A coupling is the size of eQVzz/h, for the isotope's tabulated quadrupole moment Q (Stone, IAEA, INDC(NDS)-0833, 2021). A site's number counts its element's sites in the structure's order."], "caution": "Some of these results are doubtful; see the notes after them.", "values": {"sites": {"Y1": {"Vzz_1e21_V_per_m2": -1.8, "asymmetry": 0.85}, "Y2": {"Vzz_1e21_V_per_m2": 6.26, "asymmetry": 0.48}, "C": {"Vzz_1e21_V_per_m2": -1.33, "asymmetry": 0.33}, "N": {"Vzz_1e21_V_per_m2": -1.28, "asymmetry": 0.17, "Vzz_axis": "towards a neighbouring Y", "isotope": "14N", "quadrupole_coupling_size_MHz": 0.631, "highest_NQR_line_MHz": 0.499}, "S": {"Vzz_1e21_V_per_m2": 1.31, "asymmetry": 0.58, "isotope": "33S", "quadrupole_coupling_size_MHz": 2.19, "highest_NQR_line_MHz": 1.16}}}, "structure": {"cell": {"a": 6.435, "b": 10.972, "c": 6.296, "beta": 109.3}, "sites": [["Y", "4i", 0.2051, 0, 0.7426], ["Y", "8j", 0.2369, 0.1649, 0.2697], ["C", "2a", 0, 0, 0], ["N", "4h", 0, 0.1671, 0.5], ["S", "4g", 0, 0.337, 0]], "relaxed_in": "r²SCAN", "starting_structure": "a calculated one from the Alexandria database"}, "ground_state": {"method": "r²SCAN", "program": "dft", "energy_above_hull_meV_per_atom": 88, "magnetic_order": "none"}, "notes_on_the_results": {"notes": ["By Löwdin's projections, N's p orbital along the axis of Vzz holds 1.44 electrons, and the two across it 1.41 each on average. These counts move charge from anions to cations, so they compare only between sites with like neighbours, and to about 0.03 electron. In our tests an imbalance of under 0.2 electron followed the gradient poorly.", "At Y1, Y2, C and S, a coarser mesh of k-points may change the gradient by up to a quarter, or by 0.04 × 10²¹ V/m² where it is small.", "Where the asymmetry is near 1, Vzz's sign and axis say little."]}, "run_times": {"this_property": ["r²SCAN single point with electric field gradients, 2 runs (11 atoms): 14 s (8×8×8 k-mesh) and 16 s (10×10×10 k-mesh) on 16 vCPUs.", "r²SCAN single point (11 atoms, 8×8×8 k-mesh): 17 s on 16 vCPUs (AMD EPYC).", "Together these used 13 vCPU-minutes."]}}